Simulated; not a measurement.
{"property": "binding of a point defect to a dislocation", "host": "InP", "host_structure": "zinc-blende", "dislocation": "90° Shockley partial", "burgers_vector": "1/6⟨112⟩, 2.41 Å long", "line": "⟨110⟩", "glide_plane": "{111}", "core": "P core", "form": "glide set, with the double-period reconstruction", "defect": "Ni in place of In", "series": ["Substitutes for In, and its vacancy, at the 90° Shockley partial (P core; double period) in InP, by defect", "Ni in place of In at the dislocations of InP, by dislocation"], "definition": "The defect's energy in the perfect crystal less that at its best place found at the core, each over the same cell without it, so that a positive value means attraction. The defect is defined by the atoms added and removed, and may take any shape. The main value has the Fermi level at the middle of each method's own gap, and on each side the charge that HSE06 makes stable there, among those found. The cores' own bands keep their filling.", "cell": "A periodic cell of 576 atoms, 16.7 Å long along the line, has two straight dislocations of opposite sign, joined by a ribbon of intrinsic stacking fault. Each lies 20 Å from the nearest other, and the cell was strained to cancel its mean stress, except along the line. The two cores are chemically unlike, and can carry opposite charges, which shifts each one's electrostatic potential. One dislocation takes the defect.", "method": "Plane-wave PAW DFT in our DFT code, at 0 K, with no vibrations or spin–orbit coupling. Every run has a cutoff of 330 eV (the middle of its fade, and below the program's default for many elements) and Gaussian smearing of 0.01 eV. r²SCAN relaxed the structures, at its own lattice. The values in HSE06 and a dielectric-dependent r²SCAN hybrid (10.3% exact exchange, which is 1/ε∞ in r²SCAN) are single points on those. Each supercell's energy follows our DFT code's search for lower electronic states, magnetic ones included. The reference is a perfect supercell of 576 atoms with the same length along the line. Forces are under 0.02 eV/Å, at the k-point (¼, ¼, ¼). Charged cells have Kumagai and Oba's correction, with r²SCAN's static permittivity (a mean of 12.7), and the two cells are aligned by the potential at the atoms farthest from the cores. A charge counts only where our own test finds its carriers bound to the defect, and not spread through the cell or along a core. A carrier that only a hybrid's own relaxation would trap is missed.", "search": "At the core the learned potential PET-OMat made 65 relaxations, from unlike sites and from random leaps. At each charge of the main search another learned potential relaxed 45 starts. DFT relaxed 21 structures: the lowest of those and some sites picked for their strain or bonding, and at other charges its own lowest and some with a bond opened. The perfect crystal was searched likewise, with 4 in DFT.", "known_errors": "This kind of calculation missed its small check against measurements. In Si, r²SCAN binds neutral O 44% and neutral B 90% more strongly than measured, and neutral Au 53% more weakly, though measurements average over sites. A weaker check of sites, mostly against images of nitride alloys, passed with 9 of 10: in eight cases in GaN, AlN and diamond (four from one experiment) r²SCAN puts the solute on the observed side of the core, as its size alone would, and in GaN it picks the dislocation that gathers more Al, but not the one that gathers more Mg. Binding energies in other hosts, and the charge levels, are unchecked. In 15 repeats, a cell with 1.8 times the atoms changed r²SCAN's binding by 0.025 eV (3%) on average, and by up to 0.08 eV (20%) for a charged dopant in GaAs. In 5, a longer line changed it by 0.016 eV (1%) on average. In 29 random cases, two searches from different seeds, one twice as wide and neither with exchanges of atoms, gave main values within 0.05 eV in 25. For a vacancy and an interstitial in SiC they differed by 0.6 and 0.7 eV (19 and 66%). In 6 cases the energy at some charge differed by over 0.1 eV, so the other charges and the levels are less sure. On 67 bindings in 14 semiconductors, r²SCAN in VASP differed by 0.024 eV (2%) on average, and at most by 0.18 eV (43%), for Cu in InP. That leaves out five in which VASP ended in another spin state, and those in which it gave no value. In 58 tests of r²SCAN, PBEsol and RPBE on small cells, these settings gave forces within 0.5% of those at 600 eV with the default cores.", "doubts": ["A charged defect's binding here includes the electrostatic potential of a charged line, which depends on the distance to the other core, and in a real crystal on its screening."], "charge": {"at_the_core": -1, "in_the_perfect_crystal": -1}, "binding_energy_eV": {"r²SCAN": 0.73, "HSE06": 0.71, "dielectric-dependent r²SCAN hybrid": 0.71}, "agreement": "All find attraction. They span 0.02 eV, or 3% of their mean size.", "by_charge": {"+1": {"r²SCAN at the core": "changes the other dislocation's bonds, probably by passing carriers to it", "r²SCAN in the perfect crystal": "leaves holes in a band"}, "0": {"r²SCAN at the core": "leaves holes in a band", "r²SCAN in the perfect crystal": "4 P at 2.29–2.30 Å, 3.0 μB"}, "−1": {"r²SCAN at the core": "4 P at 2.26–2.35 Å, 2.0 μB", "r²SCAN in the perfect crystal": "4 P at 2.32 Å, 2.0 μB", "binding_eV": {"r²SCAN": 0.73, "HSE06": 0.71}}, "−2": {"r²SCAN at the core": "4 P at 2.23–2.36 Å, 1.0 μB", "r²SCAN in the perfect crystal": "4 P at 2.26–2.29 Å, 1.0 μB, and metastable, as freeing carriers to a band gains 0.19 eV"}, "−3": {"r²SCAN at the core": "4 P at 2.18–2.32 Å, 0.0 μB, but not stable while the clean core is neutral, so the core itself may hold these carriers", "r²SCAN in the perfect crystal": "not calculated"}}, "charge_levels": {"about": "Transitions between the charges that count, in eV above the perfect crystal's valence edge, so with no shallow, hydrogen-like ones. HSE06 has only the charges that r²SCAN makes stable in or near its gap, at the core or in the crystal. The core's are given only within the window in which the clean core stays neutral, as judged by the clean array's bands and by opening a bond to trap two carriers. Here it's narrowed by a deeper trap, which separate runs found by relaxing a guest's charged form without the guest.", "r²SCAN": {"crystal's_gap": 1.03, "in_the_perfect_crystal": {"0/−1": 0.4}, "window": [0.49, 0.97], "at_the_core": {"−1/−2": 0.83}, "binding_eV_with_the_Fermi_level_at_the_window's_ends": [0.73, 0.88]}, "HSE06": {"crystal's_gap": 1.36, "in_the_perfect_crystal": {"0/−1": 0.23}, "window": [0.55, 1.23], "at_the_core": {"−1/−2": 1.13}, "binding_eV_with_the_Fermi_level_at_the_window's_ends": [0.71, 0.81]}}, "structures_in_r²SCAN": {"about": "Of the main states. Atoms are given in Å from the guest, with z along the line, and at the core y normal to {111}. The crystal's nearest neighbours are 2.56 Å apart. A Löwdin charge depends on its basis, and suits only a comparison of the two places.", "clean_core": {"period_ang": 8.35, "in_8.35_ang_of_line": {"rings_of_3_4_5_or_7_atoms": {"5": 4, "7": 8}, "atoms_without_their_four_usual_neighbours": {"P bonded to 3 In and 1 P": 4}}, "shortest_and_longest_bonds_ang": {"In–P": [2.49, 2.71], "P–P": [2.24, 2.24]}, "least_and_greatest_bond_angle_deg": [92, 133]}, "at_the_core": {"ang_from_the_core's_middle": 2.5, "side": "the extra half-plane's (compressed)", "clean_site's_Voronoi_volume_percent_over_the_crystal's": -0.1, "clean_site's_neighbours": {"P": 4}, "electron's_potential_energy_at_the_clean_site_over_the_far_atoms'_eV": -0.26, "nearest_atoms": "4 P at 2.26–2.35 Å", "ang_off_its_site": 0.16, "host_atoms_that_moved_over_0.3_bonds": 0, "Lowdin_charge_e": 0.8, "moment_added_to_the_cell_muB": 2.0, "guest's_Hirshfeld_moment_muB": 1.19, "charge_correction_eV": 0.05, "atoms": ["Ni 0.00 0.00 0.00", "P -2.03 -0.97 -0.20", "P 1.04 -0.87 1.83", "P 1.09 -0.96 -1.81", "P -0.67 2.12 0.75", "In -0.57 3.31 -1.67", "In -3.31 -0.16 1.80", "In 3.42 -0.07 1.82", "P -2.76 2.34 1.56", "In -3.25 -0.07 -2.23", "In 0.24 -0.14 -4.04", "In 1.24 -3.41 1.91", "In 3.45 -0.20 -2.27", "In 0.24 -0.11 4.13", "In -2.26 -3.48 -0.23", "In 0.85 3.40 2.36", "In 1.25 -3.47 -2.18", "P 0.97 2.37 -3.50", "P 3.16 2.50 1.73", "P -2.89 2.48 -2.39"]}, "in_the_perfect_crystal": {"nearest_atoms": "4 P at 2.32 Å", "ang_off_its_site": 0.1, "host_atoms_that_moved_over_0.3_bonds": 0, "Lowdin_charge_e": 0.86, "moment_added_to_the_cell_muB": 2.0, "guest's_Hirshfeld_moment_muB": 1.29, "charge_correction_eV": 0.05, "atoms": ["Ni 0.00 0.00 0.00", "P 1.09 -0.78 1.89", "P -0.07 2.31 -0.12", "P 1.00 -0.71 -1.97", "P -2.20 -0.71 -0.12", "In 3.51 0.00 2.01", "In -1.21 3.35 1.92", "In 2.27 3.35 -0.08", "In -0.01 0.00 4.05", "In 1.16 -3.32 2.02", "In -3.57 0.01 1.92", "In 3.45 0.01 -2.13", "In 1.13 -3.27 -2.12", "In -2.41 -3.27 -0.08", "In -3.60 0.02 -2.12", "In -1.22 3.38 -2.13", "In -0.03 0.02 -4.18"]}}, "run_times": ["r²SCAN relaxation of the host alone in the dipole's cell, with a search for lower electronic states, in our DFT code (576 atoms): 53 s on one H100.", "a search of a defect's sites and shapes, with the learned potential PET-OMat, 2 runs (576 atoms): 121 to 141 s each on 16 vCPUs (AMD EPYC, Intel Xeon).", "r²SCAN relaxation of the defect in the dipole's cell, with a search for lower electronic states, in our DFT code, 21 runs (576 atoms): 104 to 571 s each on one H100.", "relaxations with a learned potential, and not DFT, 9 runs (576 atoms): 3 to 9 s each on one shared H100.", "HSE06 single point of the defect in the dipole's cell, with a search for lower electronic states, in our DFT code, 2 runs (576 atoms): 252 to 341 s each on one H100.", "HSE06 single point of the host alone in the dipole's cell, with a search for lower electronic states, in our DFT code (576 atoms): 114 s on one H100.", "r²SCAN relaxation of carriers that the clean core traps, in the dipole's cell, with a search for lower electronic states, in our DFT code (576 atoms): 789 s on one H100.", "r²SCAN relaxation of carriers that the clean core traps, in the dipole's cell, with a search for lower electronic states, in our DFT code (576 atoms): 63 s on one H200.", "HSE06 single point of carriers that the clean core traps, in the dipole's cell, with a search for lower electronic states, in our DFT code (576 atoms): 121 s on one H100.", "dielectric-dependent r²SCAN hybrid single point of the defect in the dipole's cell, with a search for lower electronic states, in our DFT code (576 atoms): 475 s on one H100.", "dielectric-dependent r²SCAN hybrid single point of the host alone in the dipole's cell, with a search for lower electronic states, in our DFT code (576 atoms): 139 s on one H200.", "r²SCAN relaxation of the host alone in the perfect supercell, with a search for lower electronic states, in our DFT code (576 atoms): 46 s on one H100.", "r²SCAN relaxation of the defect in the perfect supercell, with a search for lower electronic states, in our DFT code, 4 runs (576 atoms): 111 to 157 s each on one H100.", "HSE06 single point of the defect in the perfect supercell, with a search for lower electronic states, in our DFT code, 3 runs (576 atoms): 194 to 561 s each on one H100.", "HSE06 single point of the host alone in the perfect supercell, with a search for lower electronic states, in our DFT code (576 atoms): 111 s on one H200.", "dielectric-dependent r²SCAN hybrid single point of the defect in the perfect supercell, with a search for lower electronic states, in our DFT code (576 atoms): 367 s on one H100.", "dielectric-dependent r²SCAN hybrid single point of the host alone in the perfect supercell, with a search for lower electronic states, in our DFT code (576 atoms): 148 s on one H200."]}